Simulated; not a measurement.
{"material": "amorphous Al₄₈La₂₃B₁₆Si₁₃ oxynitride with 31% N", "nominal_atomic_percent": {"Al": 20.38, "B": 6.79, "La": 9.77, "N": 17.84, "O": 39.7, "Si": 5.52}, "how_its_cells_were_made": "The learned potential PET-MAD-S 1.6 cooled 6 melts of about 100 atoms (starting temperature 3800 to 4200 K) at 100 to 110 K/ps, with its pressure corrected to DFT's, to 45% of their starting temperature, and then to 300 K in a few ps. VASP, in r²SCAN+rVV10 without spin, then relaxed each glass's atoms and volume at 0 K. Springs kept the hot anions from pairing. So fast a quench leaves more disorder than a real glass has, and the composition may really crystallise or unmix.", "caution": "Some of these results are doubtful; see the notes after them.", "cells": 6, "density": {"method": "The volume that VASP's r²SCAN+rVV10 gave after the learned potential's quench.", "known_error": "It was 4% from the measured density (root mean square) in 45 oxide glasses and dense films.", "g_per_cm3": 3.99}, "thermal_conductivity": {"method": "Calculated by the harmonic theory of Allen and Feldman, in r²SCAN+rVV10 without spin, by our plane-wave PAW DFT code. That relaxed each cell's atoms again at its volume, to 0.003 eV/Å, and found its force constants by perturbation theory, at 500 eV and Γ. They were interpolated to 4×4×4 wavevectors, with the long-ranged forces of the Born charges. A mode's diffusivity sums its couplings to the others by the heat flux, and we gave that sum's delta function a Gaussian's standard deviation of 1.4 to 1.5 meV, which is four spacings of the lower half of the modes. The modes have Bose–Einstein statistics, and the structure is frozen at every temperature. Anharmonicity, the long free paths of sound waves, any electrons' heat and a film's interfaces are left out.", "known_error": "It usually reads low, and it failed its check on films. For about 55 bulk oxide glasses at room temperature, it gave a median 0.8 of the measured value, and 0.65 to 1.1 for eight in ten. About a quarter of those were measured as diffusivities, which we multiplied by our own heat capacities. For 19 oxide and nitride films the median was 0.8 too, but that range was 0.5 to 1.6, and it predicted the changes between one laboratory's films no better than assuming none. In–Zn and In–Ga–Zn oxides read 0.45 to 0.75, and no oxide of Hf or Zr could be checked. Other temperatures are nearly unchecked, and the cold values can be much lower still, as Si₃N₄'s was at 100 K.", "numerical_tests": "In tests on three to fourteen oxide cells each, other k-points, a higher cutoff or HSE06 moved the value at 300 K by under 2%. Twice the atoms moved Al₂O₃'s by 2%, and SiO₂'s by −1 ± 8%. VASP's force constants, with our own sum, agreed within 3% in two cells.", "at_300_k_w_per_m_k": 0.838, "its_standard_error_over_the_cells": 0.008, "by_cell_at_300_k_w_per_m_k": {"1": 0.834, "2": 0.836, "3": 0.826, "4": 0.861, "5": 0.81, "6": 0.859}, "thermal_diffusivity_at_300_k_mm2_per_s": 0.392, "by_temperature_w_per_m_k": {"100 K": 0.374, "150 K": 0.549, "200 K": 0.678, "250 K": 0.77, "300 K": 0.838, "400 K": 0.924, "500 K": 0.974, "600 K": 1.0}}, "minimum_thermal_conductivity": {"method": "Cahill and Pohl's formula, for comparison, with the speeds of sound from Voigt's averages of VASP's r²SCAN+rVV10 elastic constants. For those a learned potential proposed how the ions follow a strain.", "known_error": "For about 75 oxides and nitrides, the value at 300 K was a median 1.0 times the measured one, and 0.7 to 1.6 for eight in ten. Such cells' Young's moduli average about a fifth under the measured ones, so the speeds are probably a tenth low.", "longitudinal_and_transverse_speeds_km_per_s": [6.17, 3.36], "at_300_k_w_per_m_k": 1.1, "at_high_temperature_w_per_m_k": 1.3}, "thermodynamics": {"method": "Our harmonic sums over the same r²SCAN+rVV10 modes of our DFT code, at constant volume.", "known_error": "They weren't checked against measurements. They leave out anharmonicity, expansion, the glass transition and the configurational entropy.", "heat_capacity_j_per_g_k": {"100 K": 0.195, "150 K": 0.305, "200 K": 0.398, "250 K": 0.475, "300 K": 0.537, "400 K": 0.626, "500 K": 0.682, "600 K": 0.719}, "vibrational_entropy_at_300_k_j_per_k_and_mole_of_atoms": 15.6, "zero_point_energy_mev_per_atom": 91.3}, "vibrations": {"method": "Our sums over the same harmonic r²SCAN+rVV10 modes and Allen–Feldman diffusivities of our DFT code, with the cells pooled. A participation ratio is 1 where all atoms share a mode's energy equally.", "known_error": "They weren't checked against measurements. In four cells of various glasses, VASP's wavenumbers agreed within about 5 cm⁻¹ (root mean square). So small a cell describes the lowest band poorly, and overstates a localised mode's participation ratio.", "columns": ["per cent of the modes", "their mean diffusivity in mm²/s", "per cent of the conductivity at 300 K", "their mean participation ratio at Γ", "per cent of the infrared intensity at Γ, by the Born charges of every cell"], "by_wavenumber_per_cm": {"0 to 100": [6.6, 0.577, 14.9, 0.12, 1.0], "100 to 200": [13.2, 0.461, 23.0, 0.33, 4.1], "200 to 300": [13.6, 0.456, 21.7, 0.44, 5.7], "300 to 400": [12.8, 0.431, 17.3, 0.42, 6.9], "400 to 500": [10.5, 0.35, 10.0, 0.39, 9.0], "500 to 600": [9.3, 0.273, 5.8, 0.33, 9.5], "600 to 700": [9.1, 0.215, 3.6, 0.28, 11.9], "700 to 800": [7.9, 0.179, 2.1, 0.2, 14.0], "800 to 900": [6.2, 0.137, 1.0, 0.13, 9.9], "900 to 1000": [4.7, 0.107, 0.4, 0.09, 6.9], "1000 to 1100": [1.8, 0.079, 0.1, 0.05, 4.4], "1100 to 1200": [1.5, 0.062, 0.0, 0.04, 4.0], "1200 to 1300": [1.6, 0.094, 0.1, 0.04, 6.5], "1300 to 1400": [0.6, 0.047, 0.0, 0.03, 2.5], "1400 to 1500": [0.4, 0.043, 0.0, 0.02, 1.7], "1700 to 1800": [0.1, 0.041, 0.0, 0.02, 0.9], "1800 to 1900": [0.2, 0.038, 0.0, 0.02, 1.2]}}, "dielectric_response": {"method": "Perturbation theory in r²SCAN+rVV10 by our DFT code, on a shifted 2×2×2 mesh, with the ions' part from the harmonic modes at Γ. One soft mode can dominate that part in a cell, so these are medians over every cell.", "known_error": "These weren't themselves checked against measurements. In 356 oxide cells both constants were a median 2% above those of a method in VASP, whose static constant erred by about 25% against measured oxides. That one was 1.6 to 1.8 times too high for five of nine films with much La or Zr, and only 0.4 to 0.6 of the four highest measured constants, those of Nb₂O₅, SrTa₂O₆, LaLuO₃ and a bismuth borate.", "electronic_dielectric_constant": 3.56, "static_dielectric_constant": 12.3, "mean_born_charges_e": {"Al": 2.7, "B": 1.97, "La": 3.99, "N": -2.37, "O": -2.06, "Si": 3.1}}, "notes_on_the_results": {"caution": ["In these cells, as last relaxed in r²SCAN+rVV10 by our DFT code, boron has only two neighbours within 2 Å at 5 of 41 sites. The learned potential's fast quench often leaves such atoms, which a real glass needn't have. In r²SCAN+rVV10, cells with them typically have a harmonic mode at 1,800 to 2,100 cm⁻¹, which cells without them lack."]}, "run_times": ["r²SCAN+rVV10 relaxation, perturbation theory with a field and Allen–Feldman sums in our DFT code, 6 runs (99 to 101 atoms): 274 to 515 s each on 16 vCPUs (AMD EPYC)."]}